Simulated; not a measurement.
{"formula": "BaPdO2", "space_group": "Cmcm", "property": "lattice thermal conductivity", "of": {"temperature_K": 600}, "method": {"name": "the phonons' Boltzmann equation with three-phonon, four-phonon and isotope scattering, and wave-like tunnelling between branches, on forces from r²SCAN", "program": "The DFT code, phono3py 4.13 and FourPhonon 1.3, with our own scripts for the force constants", "known_error": "In our test of r²SCAN near 300 K on 7 crystals with such strongly damped phonons, it was typically a factor of 1.4 from the measured value, and mostly too low."}, "notes": ["The crystal is taken as perfectly ordered, and any mixing of its elements on one kind of site, as in a solid solution, would usually lower the conductivity, and greatly if their masses differ widely.", "The conductivity is a mean over directions, for the perfect lattice as it is at 0 K, whether or not that survives to this temperature.", "The force constants were fitted to the forces in 140 randomly displaced supercells, with Born charges found by perturbation theory with r²SCAN.", "The strongest bonds set the cubic forces' share, which says little of a loosely held atom.", "The carriers' medians are weighted by the heat that each mode carries, and that of the free path needn't be the product of the other two. These medians follow whichever modes still carry the heat, so more scattering can raise them.", "The carriers' speed along a direction is only its part that way, and the figures that name no direction are of the mean.", "Branches are counted from the lowest at each wavevector.", "The phonons' mesh has 1,430 wavevectors, and a listed mode's share of the heat is that of all its equivalent wavevectors together. The modes nearest Γ also stand for the longer waves that the mesh misses, so their shares, and those of the lowest frequencies, depend on the mesh.", "Tunnelling between branches is in the conductivity, and is left out of the shares of the heat and of the medians.", "Wavevectors q are in the reciprocal axes of the conventional cell.", "The remaining notes are on the crystal's structure and ground state.", "In our tests on compounds of Rh, Ir, Pd, Pt or Au with oxygen or a halogen, the gap in r²SCAN was typically 30 to 50% narrower than HSE06's, which may itself be too wide."], "caution": "Some of these results are doubtful; see the notes after them.", "values": {"conductivity_W_per_m_K": 3.5, "conductivity_by_axis_W_per_m_K": {"a": 2.0, "b": 2.8, "c": 5.7}, "isotopically_pure_conductivity_W_per_m_K": 3.5, "conductivity_in_100_nm_grains_W_per_m_K": 2.8, "conductivity_by_axis_within_one_100_nm_grain_W_per_m_K": {"a": 1.5, "b": 2.0, "c": 4.8}, "frequency_below_which_heat_is_carried_in_100_nm_grains_cm-1": {"50%": 84, "90%": 228}, "percent_of_heat_by_the_lowest_three_branches_in_100_nm_grains": 50, "lattice_thermal_diffusivity_mm2_per_s": 1.7, "isochoric_heat_capacity_MJ_per_m3_K": 2.08, "heat_carriers": {"median_free_path_nm": 8.6, "median_speed_km_per_s": 2.4, "median_lifetime_ps": 4.1, "percent_of_heat_capacity_that_carries_half_the_heat": 3.4}, "heat_carriers_along_the_best_direction": {"median_speed_km_per_s": 2.6, "median_lifetime_ps": 1.7, "percent_of_heat_capacity_that_carries_half_the_heat": 3.2}, "heat_carriers_along_the_worst_direction": {"median_speed_km_per_s": 1.3, "median_lifetime_ps": 6.4, "percent_of_heat_capacity_that_carries_half_the_heat": 0.98}, "frequency_below_which_heat_is_carried_cm-1": {"50%": 61, "90%": 207}, "percent_of_heat_by_frequency_cm-1": {"0 to 50": 41, "50 to 100": 24, "100 to 150": 9, "150 to 200": 13, "200 to 250": 9, "250 to 300": 3, "over 300": 3}, "percent_of_heat_by_branch": {"1": 21, "2": 17, "3": 22, "4": 3, "5": 3, "6": 3, "7 to 24": 31}, "modes_that_carry_the_most_heat": [{"branch": 3, "at": "q = (0, 1/5, 0)", "equivalent_wavevectors": 2, "frequency_cm-1": 29, "speed_km_per_s": 4.8, "lifetime_ps": 56, "percent_of_heat": 3.0}, {"branch": 3, "at": "q = (0, 0, 1/11)", "equivalent_wavevectors": 2, "frequency_cm-1": 28, "speed_km_per_s": 5.3, "lifetime_ps": 51, "percent_of_heat": 2.7}, {"branch": 3, "at": "q = (1/13, 1/5, 0)", "equivalent_wavevectors": 4, "frequency_cm-1": 35, "speed_km_per_s": 4.3, "lifetime_ps": 26, "percent_of_heat": 1.8}, {"branch": 3, "at": "q = (1/13, 0, 1/11)", "equivalent_wavevectors": 4, "frequency_cm-1": 33, "speed_km_per_s": 4.6, "lifetime_ps": 22, "percent_of_heat": 1.7}, {"branch": 2, "at": "q = (1/13, 1/5, 1/11)", "equivalent_wavevectors": 8, "frequency_cm-1": 25, "speed_km_per_s": 2.6, "lifetime_ps": 38, "percent_of_heat": 1.7}, {"branch": 2, "at": "q = (0, 1/5, 1/11)", "equivalent_wavevectors": 4, "frequency_cm-1": 22, "speed_km_per_s": 2.7, "lifetime_ps": 58, "percent_of_heat": 1.6}, {"branch": 1, "at": "q = (1/13, 0, 0)", "equivalent_wavevectors": 2, "frequency_cm-1": 10, "speed_km_per_s": 1.7, "lifetime_ps": 250, "percent_of_heat": 1.6}, {"branch": 1, "at": "q = (0, 1/5, 0)", "equivalent_wavevectors": 2, "frequency_cm-1": 10, "speed_km_per_s": 1.7, "lifetime_ps": 210, "percent_of_heat": 1.5}], "heat_capacity_weighted_anharmonic_linewidth_percent_of_frequency": 5.1, "cubic_forces_at_classical_thermal_displacements_percent_of_harmonic": 24, "four_phonon_percent_of_heat_carrying_phonons_scattering": 11, "tunnelling_percent_of_conductivity": 6}, "structure": {"cell": {"a": 4.553, "b": 11.133, "c": 5.998}, "sites": [["Ba", "4c", 0, 0.1889, 0.25], ["Pd", "4c", 0, 0.4938, 0.25], ["O", "8f", 0, 0.376, 0.5103]], "relaxed_in": "r²SCAN", "starting_structure": "a calculated one, made by putting other elements into a structure from the Materials Project or the Crystallography Open Database and relaxing it with the learned potential PET-OMat"}, "ground_state": {"method": "r²SCAN", "program": "dft", "energy_above_hull_meV_per_atom": 21, "magnetic_order": "none"}, "notes_on_the_results": {"notes": ["The conductivity would be 12% higher without four-phonon scattering, and 1% lower in the relaxation-time approximation.", "Our own correction for the longest sound waves, which phono3py's mesh samples poorly, gives 9% of the conductivity.", "The grains' walls are taken to scatter every phonon. The conductivity in grains includes 0.22 W/(m K) of tunnelling, which was calculated again with the walls' scattering added to the modes' widths. The values by axis within one grain include tunnelling.", "Tunnelling isn't calculated again for the mean values without four-phonon scattering and with one isotope of each element, but is held at 0.22 W/(m K).", "By the fitted force constants, the lowest optical mode at Γ is 91 cm⁻¹, moving the atoms mostly along c, with 50% of its kinetic energy on Ba and 42% on Pd; and the lowest mode of the waves that double the cell, at q = (1/2, 1/2, 0), is 50 cm⁻¹, with 48% of its kinetic energy on Pd, 40% on Ba and 12% on O. A mode can be low because its atoms are heavy, so these shares needn't show which atom is held most loosely.", "At 600 K its phonons are strongly damped. Heat then also shifts their frequencies, which is left out, and can change the value by a third or more.", "A separate calculation of its harmonic spectrum, by frozen waves, found no imaginary mode at its own wavevectors.", "The remaining notes are on the crystal's structure and ground state.", "The crystal lies 21 meV per atom above another structure of this formula, one from our own calculations in space group Pnma."]}, "run_times": {"this_property": ["Drawing of randomly displaced supercells: 3 s on 4 vCPUs (AMD EPYC).", "r²SCAN single point, 118 runs: from 13 s (24 atoms, 12 k-points) to 30 s (40 atoms, 9 k-points) on 4 vCPUs (AMD EPYC), summing to 46 min.", "r²SCAN single point, 26 runs: from 8 s (32 atoms, 16 k-points) to 19 s (40 atoms, 3×3×3 k-mesh) on 16 vCPUs (AMD EPYC), summing to 4.8 min.", "r²SCAN DFPT permittivity and Born charges with their ground state (8 atoms, 96 k-points, further k-points of its own for the field's response): 12 s on 16 vCPUs (AMD EPYC).", "phono3py and FourPhonon, phonon Boltzmann transport with three-phonon scattering and randomly sampled four-phonon processes, after a fit of force constants to given forces (8 atoms, 1,430 three-phonon q-points): 3.5 min on 16 vCPUs (AMD EPYC).", "Together these used 5.3 vCPU-hours."]}}